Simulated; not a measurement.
{"formula": "Sr3GdRhO6", "space_group": "R-3c", "property": "band gap", "method": {"name": "HSE06, without phonons or spin–orbit coupling", "program": "dft"}, "notes": ["The least direct gap is taken within one spin.", "HSE06's band edges were sought on its k-mesh, at points where the ground state's bands lie at or near their edges, and where its own levels pointed to a narrower gap. So a place that symmetry doesn't fix is usually taken from those bands, and is only rough.", "HSE06 with spin–orbit coupling isn't set up here for magnets.", "Coordinates of k are in the reciprocal axes of the conventional cell.", "The remaining notes are on the crystal's structure and ground state.", "r²SCAN can choose the wrong magnetic order, or give one to a crystal that really has none."], "caution": "The crystal's structure or ground state is in some doubt; see the notes after the results.", "values": {"band_gap_eV": 3.9, "gap_type": "indirect", "valence_top_at": "Γ", "conduction_bottom_at": "near k = (0.57, 0, 0.25)", "least_direct_gap_eV": 4.02, "least_direct_gap_at": "near k = (0.05, 0.05, 0)", "band_gap_with_spin_orbit_eV": null}, "structure": {"cell": {"a": 9.793, "c": 11.413}, "sites": [["Sr", "18e", 0.3697, 0, 0.25], ["Gd", "6a", 0, 0, 0.25], ["Rh", "6b", 0, 0, 0], ["O", "36f", 0.0231, 0.1805, 0.3896]], "relaxed_in": "r²SCAN", "starting_structure": "a calculated one from the Materials Project"}, "ground_state": {"method": "r²SCAN", "program": "dft", "energy_above_hull_meV_per_atom": 0, "band_gap_eV": 2.48, "magnetic_order": "ferromagnetic", "kind_of_order_is_decided_in_this_method": false}, "notes_on_the_results": {"notes": ["Both edges belong to the majority spin.", "The remaining notes are on the crystal's structure and ground state.", "The magnetic order is undecided, since the lowest states are too close to rank with confidence.", "The gap depends on the order: in r²SCAN and on the same k-points, another state, with opposed spins and no net moment, has a gap that is 0.05 eV wider."], "on_the_method": {"known_error": "In our tests on 13 compounds of Ru, Rh or Os without moments, to which it gave under 2.3 eV, HSE06's gap was always wider than the measured one, by 0.35 eV on average."}}, "run_times": {"this_property": ["HSE06 single point with band energies (22 atoms, 3×3×3 k-mesh, bands at 5 k-points, spin-polarised): 70 s on 16 vCPUs (AMD EPYC)."]}}